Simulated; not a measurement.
{"title": "Selective deposition: a molecule's loss from a full layer of hexyne [3-hexyne] on bare TiN(100), by H₂O [water]", "notation": "A star marks what is bound to the surface. Where an atom or a bond is called the face's, it may be the layer's.", "scope": "Only a few sorts of loss were searched, and “the by-product” is whatever leaves the layer. The co-reactant has to react within the layer. Any that splits elsewhere on the metal and diffuses in is left out. No other isomer of what leaves was searched.", "series": [{"series": "Selective deposition: a molecule's loss from a layer of hexyne [3-hexyne] on each surface, by H₂O [water]", "what_changes": "the surface"}, {"series": "Selective deposition: a molecule's loss from a layer of each inhibitor on bare TiN(100), by H₂O [water]", "what_changes": "the inhibitor"}, {"series": "Selective deposition: a molecule's loss from a layer of hexyne [3-hexyne] on bare TiN(100), by each co-reactant", "what_changes": "the co-reactant"}], "method": {"slab": "The slab was cut from the bulk crystal, with 4 atomic layers. The lowest 2 are held at the bulk's places. Its pattern was then repeated in a wider cell. It carries a layer of C₆H₉ from hexyne, held by C–Ti bonds (hexyne → C₆H₉* + ½ H₂), with 5 in the cell, or 2.8 per nm². Learned potentials proposed that packing, and it's full by our own criterion. For each sort of loss up to three molecules were tried, from the half that the potential finds better held (or the nearest pairs, for a disulfide), and the easiest is given. A weaker one may go sooner, and the last ones later. For this record DFT relaxed all but the 80 held atoms of the slab's 235 (Ti₈₀C₃₀H₄₅N₈₀), in a periodic cell of 13.36 by 13.36 Å at 90° (1.78 nm²) that is 27.5 Å high.", "dft": "Plane-wave PAW DFT, with a cutoff of 540 eV (around which the plane waves fade out), a 2×2 mesh of k-points shifted from Γ by 0.5 and 0.5 of a step, Gaussian smearing of 0.2 eV and a dipole correction. Each gas is one molecule in a box, at the same cutoff. Structures were converged on r²SCAN+rVV10's own forces, to 0.03 eV/Å unless a doubt says otherwise, by our optimiser, in which a learned potential only chooses the next point. Each energy is then a single point with a search for lower electronic states, magnetic ones included. The values in optB88-vdW, rev-vdW-DF2 and RPBE are such single points on r²SCAN+rVV10's structures, and not those methods' own minima or saddles. RPBE has no dispersion term, so can put a state that dispersion binds, as it does a large adsorbed molecule, far too high.", "search_for_poses": "The bound state is the lowest unreacted one that the searches for reactions met, so only places near the reacting sites were tried.", "search_for_reactions": "The sorts of reaction were chosen by rule, from the molecule's groups and the face's sites. Each was searched with the potential PET-MAD (PET-MAD-S 1.6, learned from r²SCAN without spin), with D3(BJ) added, from many docked starts at a few sites of each kind, by climbing from half-made bonds and by driving them. DFT followed the likeliest paths of the likeliest sorts, going by their tops and by how firmly their products are held. A product is its own path's, and a lower one may lie at another site. A saddle has a negative curvature in DFT, and was followed down on both sides. No barrier was searched for between the gas, the bound state and a path's own start. A lower path, or another reaction altogether, may exist.", "warnings": "The optimiser's points go through the program's interface for dynamics, which can warn of a trajectory's energy whenever the search jumps to an unrelated structure. A real change of electronic state at a given structure shows against its single point, and is then listed as a doubt.", "states": "All of these are r²SCAN+rVV10's, unless a key names another method. An atom's number is its place in the cell, and a bonded neighbour is any atom within about 1.3 times the sum of the covalent radii, which at a saddle can be a mere contact. Energies count from the surface before the step, with any arriving gas far away. An imaginary wavenumber is from DFT's curvature along a direction that the optimiser's model gave, so its size is a lower limit. Where a molecule has no bound empty level, its LUMO is a state of its box. A d band's centre is taken from 10 eV below the Fermi level to 5 eV above. The dipole is the whole cell's, and is positive where its positive end is on top. Lists of vibrations hold the other atoms still, and so can give a smaller imaginary one. Positions are those of the molecule and the atoms that hold it, with the vacuum along +z."}, "known_errors": ["This method's transition states missed our check against measurements: r²SCAN+rVV10 put 18 of 19, mostly of small molecules on silicon and metals, lower against the gas than experiments do, and was off by 0.38 eV on average (76% of their mean size, or 3.7 decades in a rate at 250 °C), and rev-vdW-DF2 by 0.30 eV (59%). A second check judged r²SCAN+rVV10's mean errors by pass marks that we fixed beforehand. Its measurements are mostly of small molecules, and its desorptions mostly of weakly bound ones, near 200 K. The 55 free-energy barriers to desorption from metals were 22% off, mostly too high, which passes, but is no better than guessing one value for all (rev-vdW-DF2 was 30% off, mostly too low, and misses). Without Au and Ag r²SCAN+rVV10's error is 32%, which would miss. The 31 on bare oxides and graphite were 18% off, which passes (rev-vdW-DF2 was 29% off, and misses). The 20 prefactors of desorption were 1.5 decades off, mostly too high, which only just passes, but is no better than guessing one value for all. The 16 free-energy barriers to a first reaction on metals were 26% off, mostly too low, which misses (rev-vdW-DF2 was 26% off, mostly too low, and misses). The 14 free-energy barriers to a layer's decomposition on metals were 51% off, mostly too high, which misses, and is no better than guessing one value for all (rev-vdW-DF2 was 50% off, and misses). The worst was four times too high, in a perfect layer that left its fragments no free site, and 3 more layers gave no value. The 10 chances that a precursor reacts at a collision were 4.2 decades off, too high in 8, which misses, and is no better than guessing one value for all (rev-vdW-DF2 was 4.0 decades off, too high in 8, and misses). About half of those references are our estimates from the dose that saturates a face, whereas the calculation is for its best site. The 12 chances that H₂ or CH₄ reacts at a collision with a metal were 1.6 decades off, too high in 12, which passes (rev-vdW-DF2 was 1.0 decades off, too high in 10, and passes). The 43 full layers' densities were 27% off, which misses. On metals the outcome was right for 42 of 43 molecules that react on heating, and 18 of 27 that leave whole, which misses. Another 5 of its slowest cases hadn't ended. No rate was checked for a precursor of Mo, Ru or Hf, on a native oxide, or for any precursor on a layer.", "Outside the rates, energies are electronic ones, extrapolated to no smearing, with no zero-point, thermal or entropy terms and no spin–orbit coupling. They hold for this slab and coverage, and the slab's size wasn't varied for this case.", "The layer is one small, perfect patch, and its neighbours' rearranging adds noise to every energy. A molecule beside a gap, a step or an earlier loss may go much sooner. One that has made further bonds to the face or to its neighbours, which this layer leaves out, may go much later.", "These are calculated steps on ideal slabs, and no forecast of whether or where a film grows, even where the methods agree. A rule that we built on such steps called 22 of 50 published cases of selective deposition rightly (44%), where always saying “no selectivity” gets 25."], "doubts": ["Some of these results are doubtful; see the notes after them."], "binding": {"value": {"quantity": "adsorption energy, which is negative where it binds. With its sign turned it's the barrier to desorption, if none lies in the way of adsorption", "eV": {"r²SCAN+rVV10": -1.18, "optB88-vdW": -1.04, "rev-vdW-DF2": -0.99, "RPBE": -0.11}, "agreement": "The slab's 3 methods with dispersion agree on the sign, and span 0.19 eV, or 16% of r²SCAN+rVV10's value. RPBE, without dispersion, has the same sign as r²SCAN+rVV10."}, "held_by": "1 bond between its O and the face's Ti", "shortest_distances_Å": {"its O to the face's Ti": 2.18}, "states": {"the surface alone": {"bonded_neighbours_Å": {"Ti138": "N118 1.99, N141 2.09, N144 2.10, N143 2.11, N152 2.12"}, "bader_charges_e": {"Ti138": 1.86}, "work_function_eV": 3.19, "d_band_centres_from_the_fermi_level_eV": {"Ti138": 0.56}, "dipole_e_Å": -0.67}, "the free molecule": {"bonded_neighbours_Å": {"O236": "H237 0.96, H238 0.96", "H238": "O236 0.96"}, "bader_charges_e": {"O236": -1.13, "H238": 0.57}, "homo_lumo_gap_eV": {"r²SCAN+rVV10": 7.22}}, "the bound molecule": {"bonded_neighbours_Å": {"Ti138": "N118 2.07, N143 2.10, N144 2.11, N141 2.11, N152 2.12, O236 2.18", "O236": "H238 0.98, H237 0.98, Ti138 2.18", "H238": "O236 0.98"}, "bader_charges_e": {"Ti138": 1.94, "O236": -1.24, "H238": 0.61, "sum over the atoms from the gas": -0.03}, "work_function_eV": 3.08, "dipole_e_Å": -0.56}}, "vibrations": {"method": "r²SCAN+rVV10, harmonic, with imaginary wavenumbers written as negative", "moving_atoms": "H2O", "zero_point_energy_less_the_reactants_eV": 0.11, "wavenumbers_per_cm": [3537, 3459, 1525, 766, 626, 473, 304, 237, 165]}, "positions_Å": "N118 5.35 2.67 10.24; Ti138 5.34 2.66 12.31; N141 6.02 4.66 12.30; N143 4.66 0.67 12.33; N144 7.35 2.03 12.32; N152 3.32 3.33 12.35; O236 5.38 2.67 14.48; H237 5.41 3.61 14.77; H238 6.20 2.20 14.76"}, "reactions": [{"sort": "the group's replacement by the co-reactant", "equation": "C₆H₉* + H₂O → hexyne + OH*", "reacting_bonds": {"where_the_path's_search_began": "at a Ti atom bonded to one C and five N, for the third molecule that was tried", "bonds_to_form": ["H237–C180"], "bonds_to_break": ["O236–H237"], "pairs_that_the_search_drew_together": ["O236–Ti136"], "bonds_free_to_break_or_stay": ["C178–Ti135", "C179–Ti135", "C180–Ti136"]}, "outcome": "One saddle was found on the path.", "values": [{"quantity": "barrier, from the bound molecule to the highest saddle", "eV": {"r²SCAN+rVV10": 0.6, "optB88-vdW": 0.55, "rev-vdW-DF2": 0.52, "RPBE": 0.25}, "agreement": "The slab's 3 methods with dispersion span 0.08 eV, or 13% of r²SCAN+rVV10's value."}, {"quantity": "energy of the highest saddle, from the reactants apart", "eV": {"r²SCAN+rVV10": -0.57, "optB88-vdW": -0.49, "rev-vdW-DF2": -0.47, "RPBE": 0.14}, "agreement": "The slab's 3 methods with dispersion agree on the sign, and span 0.10 eV, or 18% of r²SCAN+rVV10's value. RPBE, without dispersion, has the opposite sign to r²SCAN+rVV10."}, {"quantity": "reaction energy with all the products on the surface, from the reactants apart", "eV": {"r²SCAN+rVV10": -1.45, "optB88-vdW": -1.41, "rev-vdW-DF2": -1.3, "RPBE": -0.84}, "agreement": "The slab's 3 methods with dispersion agree on the sign, and span 0.15 eV, or 10% of r²SCAN+rVV10's value. RPBE, without dispersion, has the same sign as r²SCAN+rVV10."}, {"quantity": "reaction energy with the by-product in the gas, from the reactants apart", "eV": {"r²SCAN+rVV10": -0.21, "optB88-vdW": -0.1, "rev-vdW-DF2": -0.23, "RPBE": -1.74}, "agreement": "The slab's 3 methods with dispersion agree on the sign, and span 0.13 eV, or 62% of r²SCAN+rVV10's value. RPBE, without dispersion, has the same sign as r²SCAN+rVV10."}, {"quantity": "desorption energy of the by-product, which includes the surface's relaxation afterwards, with no barrier searched for", "eV": {"r²SCAN+rVV10": 1.24, "optB88-vdW": 1.31, "rev-vdW-DF2": 1.07, "RPBE": -0.9}, "agreement": "The slab's 3 methods with dispersion agree on the sign, and span 0.24 eV, or 19% of r²SCAN+rVV10's value. RPBE, without dispersion, has the opposite sign to r²SCAN+rVV10."}], "states": [{"state": "the path's start", "is": "a minimum", "energy_eV": -0.87, "lengths_Å": {"H237–C180": 2.57, "O236–H237": 0.98, "O236–Ti136": 3.79, "C178–Ti135": 2.26, "C179–Ti135": 2.86, "C180–Ti136": 2.62}, "other_bonds_since_the_reactants": "Ti139–O236 formed"}, {"state": "the saddle", "is": "a saddle", "energy_eV": -0.57, "lengths_Å": {"H237–C180": 1.52, "O236–H237": 1.14, "O236–Ti136": 3.42, "C178–Ti135": 2.56, "C179–Ti135": 2.72, "C180–Ti136": 2.57}, "angles_deg": {"O236–H237–C180": 168, "Ti136–C180–H237": 77}, "imaginary_wavenumber_per_cm": 665, "bonded_neighbours_Å": {"Ti135": "N115 2.09, N141 2.10, N147 2.12, N153 2.12, N152 2.13, C178 2.56", "Ti136": "N116 2.08, N142 2.10, N154 2.12, N141 2.12, N153 2.14, C180 2.57", "C178": "C179 1.23, C177 1.46, Ti135 2.56", "C179": "C178 1.23, C180 1.42", "C180": "H187 1.10, C179 1.42, C181 1.54, Ti136 2.57", "O236": "H238 0.97, H237 1.14, Ti139 2.08", "H237": "O236 1.14"}, "bader_charges_e": {"Ti135": 1.89, "Ti136": 1.89, "C178": -0.16, "C179": -0.42, "C180": -0.22, "O236": -1.21, "H237": 0.52}, "work_function_eV": 3.17, "dipole_e_Å": -0.65, "other_bonds_since_the_reactants": "Ti139–O236 formed"}, {"state": "the path's end", "is": "a minimum", "energy_eV": -1.45, "lengths_Å": {"H237–C180": 1.1, "O236–H237": 2.17, "O236–Ti136": 3.75, "C178–Ti135": 2.72, "C179–Ti135": 2.75, "C180–Ti136": 2.94}, "bonded_neighbours_Å": {"Ti135": "N115 2.07, N147 2.11, N141 2.12, N153 2.12, N152 2.13", "Ti136": "N116 2.00, N154 2.09, N142 2.10, N141 2.12, N153 2.13", "C178": "C179 1.22, C177 1.46", "C179": "C178 1.22, C180 1.45", "C180": "H187 1.10, H237 1.10, C179 1.45, C181 1.53", "O236": "H238 0.97, Ti139 1.88", "H237": "C180 1.10"}, "bader_charges_e": {"Ti135": 1.88, "Ti136": 1.86, "C178": -0.18, "C179": -0.29, "C180": 0.08, "O236": -1.19, "H237": 0.05}, "work_function_eV": 3.08, "dipole_e_Å": -0.56, "other_bonds_since_the_reactants": "Ti139–O236 formed"}, {"state": "the surface after the step", "is": "a minimum", "lengths_Å": {"O236–Ti136": 3.73}, "bonded_neighbours_Å": {"Ti135": "N115 1.98, N147 2.10, N141 2.10, N153 2.11, N152 2.12", "Ti136": "N116 1.99, N154 2.10, N142 2.10, N141 2.11, N153 2.12", "O236": "H238 0.97, Ti139 1.86"}, "bader_charges_e": {"Ti135": 1.86, "Ti136": 1.87, "O236": -1.18}, "work_function_eV": 3.26, "dipole_e_Å": -0.73, "other_bonds_since_the_reactants": "Ti139–O236 formed"}, {"state": "the leaving gas", "is": "a molecule of C₆H₁₀", "lengths_Å": {"H237–C180": 1.09}, "bonded_neighbours_Å": {"C178": "C179 1.21, C177 1.45", "C179": "C178 1.21, C180 1.45", "C180": "H237 1.09, H187 1.09, C179 1.45, C181 1.53", "H237": "C180 1.09"}, "bader_charges_e": {"C178": -0.21, "C179": -0.21, "C180": 0.15, "H237": 0.01}, "homo_lumo_gap_eV": {"r²SCAN+rVV10": 5.88}}], "vibrations_at_its_top": {"method": "r²SCAN+rVV10, harmonic, with imaginary wavenumbers written as negative", "moving_atoms": "C6H12O", "zero_point_energy_less_the_reactants_eV": -0.01, "wavenumbers_per_cm": [3761, 3108, 3103, 3093, 3068, 3025, 3018, 3002, 2979, 2977, 2919, 2162, 1603, 1492, 1490, 1479, 1470, 1459, 1392, 1389, 1316, 1303, 1284, 1269, 1229, 1177, 1114, 1090, 1072, 1056, 1000, 980, 914, 806, 787, 785, 734, 688, 557, 525, 461, 424, 412, 311, 239, 234, 217, 199, 188, 166, 145, 132, 120, 114, 75, 55, -644]}, "positions_Å": {"the saddle": "N115 4.01 5.35 10.26; N116 6.68 6.68 10.26; Ti135 4.01 5.34 12.34; Ti136 6.68 6.65 12.34; Ti139 8.02 3.99 12.34; N141 5.99 4.65 12.26; N142 8.69 6.01 12.38; N147 2.00 6.01 12.36; N152 3.33 3.32 12.35; N153 4.66 7.36 12.38; N154 7.36 8.66 12.32; C176 2.61 4.38 16.88; C177 2.77 4.25 15.37; C178 3.95 4.96 14.87; C179 4.97 5.65 14.87; C180 6.25 6.27 14.84; C181 6.91 6.35 16.23; H182 1.72 3.84 17.22; H183 2.50 5.43 17.17; H184 3.48 3.97 17.39; H185 1.86 4.62 14.87; H186 2.85 3.19 15.09; H187 6.17 7.30 14.47; H188 7.91 6.78 16.13; H189 7.03 5.35 16.67; H190 6.34 6.96 16.93; O236 7.73 4.12 14.39; H237 7.11 5.07 14.46; H238 7.24 3.38 14.78", "the surface after the step": "N115 4.01 5.35 10.24; N116 6.68 6.68 10.24; Ti135 3.99 5.35 12.23; Ti136 6.68 6.67 12.23; Ti139 7.98 4.00 12.57; N141 5.99 4.68 12.32; N142 8.67 6.01 12.38; N147 2.00 6.00 12.35; N152 3.34 3.34 12.39; N153 4.67 7.34 12.40; N154 7.36 8.65 12.31; O236 7.83 3.88 14.42; H238 7.58 3.04 14.82"}}], "rates": {"about": "Rates are by transition-state theory, from each named method's energies on r²SCAN+rVV10's structures, with a value for each temperature. The spread is the range of the methods' logarithms. rev-vdW-DF2 and optB88-vdW are close kin, so their agreement shows little. Gases are ideal, with their translation, rigid rotation, symmetry number and spin. Calculated vibrations are r²SCAN+rVV10's harmonic ones, of the whole molecule and of the surface's light atoms that it engages. A small imaginary one counts as real, and any under 50 cm⁻¹ is raised to that. Every site is taken to cover 0.2 nm², to match the calculated one, to ignore its neighbours and to trap each molecule that strikes it while it's empty. Desorption follows from that by detailed balance. “At once” marks a constant over kT/h, about 10¹³ s⁻¹, where this theory fails and no spread is given. A reaction's rate is how fast an unreacted site is converted for good, if that were its only reaction. A layer's group that leaves as a molecule counts as lost only once it's in the gas. The rate includes the wait for a molecule, so it can't exceed the collisions, and methods that all reach that limit may still differ on the barrier. Tunnelling, other conformers and a weakly bound molecule's free gliding are left out, so the spread isn't the whole error. These are single steps on an ideal face, and not rates of growth.", "celsius": [150, 250, 350, 450], "gas_pressure_Pa": 10, "log10_collisions_with_a_site_per_second": [4.8, 4.7, 4.7, 4.7], "the_whole_molecule": {"vibrations": "calculated", "entropy_of_adsorption_J_per_mol_K_at_250_C_and_1_bar": -155, "desorption": {"log10_prefactor_per_second_at_250_C": 16.6, "arrhenius_activation_energy_eV_at_250_C": {"r²SCAN+rVV10": 1.08, "rev-vdW-DF2": 0.89, "optB88-vdW": 0.94}, "log10_rate_constant_per_second": {"r²SCAN+rVV10": [3.8, 6.2, 7.9, 9.1], "rev-vdW-DF2": [6.0, 8.0, 9.4, 10.4], "optB88-vdW": [5.4, 7.6, 9.0, 10.0], "spread": [2.2, 1.8, 1.5, 1.3]}}, "log10_share_of_sites_taken_if_it_did_not_react": {"r²SCAN+rVV10": [0.0, -1.5, -3.2, -4.4], "rev-vdW-DF2": [-1.2, -3.3, -4.7, -5.7], "optB88-vdW": [-0.7, -2.9, -4.3, -5.4], "spread": [1.2, 1.8, 1.5, 1.3]}}, "reactions": [{"equation": "C₆H₉* + H₂O → hexyne + OH*", "vibrations": "calculated", "over_its_transition_state_from_the_bound_molecule": {"log10_prefactor_per_second_at_250_C": 12.9, "arrhenius_activation_energy_eV_at_250_C": {"r²SCAN+rVV10": 0.5, "rev-vdW-DF2": 0.42, "optB88-vdW": 0.45}, "log10_rate_constant_per_second": {"r²SCAN+rVV10": [6.9, 8.0, 8.8, 9.4], "rev-vdW-DF2": [7.9, 8.8, 9.5, 10.0], "optB88-vdW": [7.6, 8.6, 9.3, 9.8], "spread": [1.0, 0.8, 0.7, 0.6]}}, "log10_reverse_rate_constant_per_second": {"r²SCAN+rVV10": [3.3, 5.0, 6.2, 7.1], "rev-vdW-DF2": [3.9, 5.5, 6.6, 7.4], "optB88-vdW": [2.8, 4.7, 5.9, 6.8], "spread": [1.1, 0.8, 0.7, 0.6]}, "desorption_of_its_by_product": {"log10_prefactor_per_second_at_250_C": 18.1, "arrhenius_activation_energy_eV_at_250_C": {"r²SCAN+rVV10": 1.14, "rev-vdW-DF2": 0.98, "optB88-vdW": 1.21}, "log10_rate_constant_per_second": {"r²SCAN+rVV10": [4.4, 7.0, 8.8, 10.0], "rev-vdW-DF2": [6.4, 8.7, 10.1, 11.2], "optB88-vdW": [3.6, 6.4, 8.3, 9.6], "spread": [2.8, 2.3, 1.8, 1.6]}}, "log10_chance_that_a_colliding_molecule_reacts_before_it_leaves": {"r²SCAN+rVV10": [0.0, 0.0, 0.0, -0.2], "rev-vdW-DF2": [0.0, -0.1, -0.3, -0.5], "optB88-vdW": [0.0, 0.0, -0.2, -0.4], "spread": [0.0, 0.1, 0.3, 0.3]}, "log10_rate_per_site_per_second": {"r²SCAN+rVV10": [4.3, 4.7, 4.6, 4.5], "rev-vdW-DF2": [4.8, 4.7, 4.4, 4.1], "optB88-vdW": [3.6, 4.7, 4.5, 4.2], "spread": [1.2, 0.0, 0.2, 0.4]}}]}, "notes_on_the_results": {"doubts": ["The layer is crowded, in that its weakest molecule gains 0.4 eV less than a lone one in r²SCAN+rVV10. Any one molecule's loss can relieve that, so a fast loss may only thin the layer."]}, "run_times": ["r²SCAN+rVV10 relaxation, with the learned potential PET-MAD choosing the steps, 6 runs (222 to 238 atoms): 446 to 2,443 s each on 16 vCPUs (AMD EPYC, Intel Xeon).", "r²SCAN+rVV10 single point, with a search for lower electronic states, 9 runs (222 to 238 atoms): 1,140 to 4,422 s each on 16 vCPUs (AMD EPYC, Intel Xeon).", "r²SCAN+rVV10 relaxation of a molecule in the DFT code, with the learned potential PET-MAD choosing the steps, 2 runs (3 to 16 atoms): 14 to 90 s each on 8 vCPUs (AMD EPYC, Intel Xeon).", "r²SCAN+rVV10 single point of a molecule in the DFT code, with a search for lower electronic states, 2 runs (3 to 16 atoms): 15 to 116 s each on 8 vCPUs (AMD EPYC, Intel Xeon).", "search for the step's paths with the learned potential PET-MAD and D3(BJ) (238 atoms): 4,985 s on 32 vCPUs (Intel Xeon).", "r²SCAN+rVV10 search for saddles and their ends in the DFT code, with the learned potential PET-MAD choosing the steps (238 atoms): 5,947 s on 16 vCPUs (AMD EPYC).", "anneals by molecular dynamics, and relaxations with a learned potential, and not DFT (222 atoms): 60 s on one shared H100.", "rev-vdW-DF2 single point of a molecule in the DFT code, with a search for lower electronic states, 2 runs (3 to 16 atoms): 9 to 105 s each on 8 vCPUs (AMD EPYC, Intel Xeon).", "optB88-vdW single point of a molecule in the DFT code, with a search for lower electronic states, 2 runs (3 to 16 atoms): 16 to 128 s each on 8 vCPUs (AMD EPYC, Intel Xeon).", "RPBE single point of a molecule in the DFT code, with a search for lower electronic states, 2 runs (3 to 16 atoms): 6 to 62 s each on 8 vCPUs (AMD EPYC, Intel Xeon).", "rev-vdW-DF2 single point, with a search for lower electronic states (235 atoms): 734 s on 16 vCPUs (Intel Xeon).", "optB88-vdW single point, with a search for lower electronic states (235 atoms): 2,536 s on 16 vCPUs (Intel Xeon).", "RPBE single point, with a search for lower electronic states (235 atoms): 1,452 s on 16 vCPUs (Intel Xeon).", "rev-vdW-DF2 single points on 4 structures in the DFT code, with a search for lower electronic states (238 atoms): 4,711 s on 16 vCPUs (Intel Xeon).", "optB88-vdW single points on 4 structures in the DFT code, with a search for lower electronic states (238 atoms): 8,040 s on 16 vCPUs (Intel Xeon).", "RPBE single points on 4 structures in the DFT code, with a search for lower electronic states (238 atoms): 2,075 s on 16 vCPUs (AMD EPYC).", "r²SCAN+rVV10 force constants by finite differences in the DFT code, 8 runs (222 to 238 atoms): 2,459 to 18,273 s each on 16 vCPUs (AMD EPYC, Intel Xeon).", "r²SCAN+rVV10 force constants by finite differences in the DFT code, 2 runs (3 to 16 atoms): 57 to 1,419 s each on 8 vCPUs (AMD EPYC, Intel Xeon)."]}